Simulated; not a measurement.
{"formula": "TiGe2O6", "space_group": "C2/c", "property": "surface energy and band edges", "of": {"face": "(1 1 0)", "termination": "O, with O at 0.31 Å and Ti at 0.40 Å beneath it as cut"}, "method": {"name": "r²SCAN on a slab, with HSE06 for the band edges that are marked so", "program": "dft", "known_error": "In our tests on ten faces, ionisation energies were on average 0.4 eV off in HSE06 and 0.8 in r²SCAN, and up to 1.1 and 1.7 too low (MgO), and seven faces' affinities 0.3 and 0.4 eV off on average, and up to 0.9 and 1.2; the surface energy is untested."}, "notes": ["The band edges are the crystal's own, and leave out the face's states in the gap.", "The cut breaks 11.1 Ti–O (2.02 to 2.10 Å) bonds per nm², for the two new faces together.", "The slab is bare and stoichiometric. A learned potential (PET-OMat) chose its cut and starting positions, from which r²SCAN relaxed it, with its middle held. A reconstruction may have been missed.", "The remaining notes are on the crystal's structure and ground state.", "In a wide-gap oxide of Ti, V, Nb, Ta, Mo or W, the gap in r²SCAN is typically 0 to 15% below the measured edge of absorption, by our tests."], "caution": "Some of these results are doubtful; see the notes after them.", "values": {"surface_energy_J_per_m2": 0.67, "ionisation_energy_eV": 7.99, "electron_affinity_eV": 4.18, "ionisation_energy_hse06_eV": 8.8, "electron_affinity_hse06_eV": 3.67, "gap_at_face_eV": 3.69, "filled_surface_states_above_valence_top_eV": 0.12, "tensile_surface_stress_averaged_over_directions_N_per_m": 1.8, "outer_atoms_move_out_from_slab_middle_A": {"O": 0.11}}, "structure": {"cell": {"a": 9.968, "b": 8.89, "c": 5.554, "beta": 109.84}, "sites": [["Ti", "4e", 0, 0.1019, 0.25], ["Ge", "8f", 0.2049, 0.4139, 0.2571], ["O", "8f", 0.1075, 0.0681, 0.6252], ["O", "8f", 0.1346, 0.4768, 0.9442], ["O", "8f", 0.1418, 0.23, 0.2448]], "relaxed_in": "r²SCAN", "starting_structure": "a calculated one from the Alexandria database", "slab": {"atoms": 54, "thickness_A": 19.4, "surface_cell": {"a": 5.55, "b": 6.68, "gamma": 75.3}}}, "ground_state": {"method": "r²SCAN", "program": "dft", "energy_above_hull_meV_per_atom": 51, "magnetic_order": "none"}, "notes_on_the_results": {"notes": ["The surface stress isn't converged with thickness: a thinner slab gives 2.2 N/m."]}, "run_times": {"this_property": ["The learned potential PET-OMat, first guess at the structure, which DFT may not use (18 atoms): 7 s on 4 vCPUs (Intel Xeon).", "The learned potential PET-OMat, screening and relaxations of candidate slabs, 4 runs: from 3.3 min (at most 128 atoms, 1 face) to 10 min (at most 128 atoms, 13 faces) on 16 vCPUs (AMD EPYC), summing to 23 min.", "r²SCAN relaxation in a fixed cell, 8 runs (cell with vacuum): from 12 s (54 atoms, 9 k-points, 6 steps) to 61 s (90 atoms, 9 k-points, 8 steps) on 16 vCPUs, summing to 3.7 min.", "r²SCAN single point, 12 runs (cell with vacuum): from 8 s (36 atoms, 12 k-points) to 30 s (90 atoms, 12 k-points) on 16 vCPUs, summing to 3.3 min.", "r²SCAN single point, 4 runs: from 10 s (18 atoms, 48 k-points) to 14 s (18 atoms, 72 k-points) on 4 vCPUs, summing to 45 s.", "r²SCAN single point with band energies, 4 runs (cell with vacuum): from 47 s (54 atoms, 12 k-points, bands at 29 k-points) to 88 s (90 atoms, 12 k-points, bands at 22 k-points) on 16 vCPUs, summing to 4.4 min.", "r²SCAN single point with band energies, 2 runs (18 atoms, bands at 1 k-point): 5 s (30 k-points) and 5 s (36 k-points) on 4 vCPUs (AMD EPYC).", "HSE06 single point with band energies (18 atoms, 30 k-points, bands at 3 k-points): 22 s on 16 vCPUs (Intel Xeon).", "HSE06 single point, 4 runs (cell with vacuum): from 30 s (54 atoms, 4 k-points) to 51 s (54 atoms, 6 k-points) on 16 vCPUs, summing to 2.7 min.", "Together these used 10 vCPU-hours.", "These runs were for 4 cuts of its faces together."]}}